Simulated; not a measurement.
{"formula": "UReB3", "space_group": "P6_3/mmc", "property": "plasma frequency and Fermi velocity", "method": {"name": "r²SCAN", "program": "The DFT code and BoltzTraP2 26.3.1", "known_error": "In our tests on 28 metals, its plasma frequencies missed the measured ones by 13% in the median and were mostly too high, most of all in the magnets Fe and FeSn, at 1.7 and 2.6 times the measured."}, "notes": ["BoltzTraP2 interpolated the bands from 2751 irreducible k-points. The sums over the Fermi surface are at 300 K, without spin–orbit coupling, averaged over magnetic domains. The plasma frequency is Drude's, unscreened. All electrons are taken to have one mean free path λ, which isn't calculated. Correlations that make electrons heavier are left out.", "In reality an actinide's 5f bands are much changed by spin–orbit coupling and by correlation, which are left out, so these figures are only a rough guide wherever those bands reach the Fermi level.", "These are the figures of the magnetic order that is given, and can change much with that order.", "The remaining notes are on the crystal's structure and ground state.", "A partly filled 5f shell has several states in r²SCAN, and a calculation can end in one that is up to 0.1 eV per atom above the lowest, with another gap and another ranking of the magnetic orders. In our tests, r²SCAN's volumes for metals with moments on uranium ran from 4% too small to 7% too large.", "DFT can miss strong correlation in the 5f bands of uranium, so the real states at the Fermi level may be quite different."], "caution": "The crystal's structure or ground state is in some doubt; see the notes after the results.", "structure": {"cell": {"a": 5.068, "c": 5.099}, "sites": [["U", "2c", "1/3", "2/3", 0.25], ["Re", "2a", 0, 0, 0], ["B", "6h", 0.7801, 0.5602, 0.25]], "relaxed_in": "r²SCAN", "starting_structure": "a measured one from the Crystallography Open Database"}, "values": {"plasma_frequency_eV": 2.19, "rms_fermi_velocity_1e5_m_per_s": 2.09, "resistivity_times_mean_free_path_1e-16_ohm_m2": 26.7, "lowest_plasma_frequency_eV": 1.81, "highest_plasma_frequency_eV": 2.81, "resistivity_times_mean_free_path_along_best_axis_1e-16_ohm_m2": 18.5, "resistivity_times_mean_free_path_along_worst_axis_1e-16_ohm_m2": 34.4}, "ground_state": {"method": "r²SCAN", "program": "dft", "energy_above_hull_meV_per_atom": 0, "magnetic_order": "antiferromagnetic", "kind_of_order_is_decided_in_this_method": false}, "notes_on_the_results": {"notes": ["The plasma frequency is 1.81 eV in the ab plane and 2.81 along c, with a root mean square of 2.19. On their own k-mesh, these sums have 0.48 states per eV and atom at the Fermi level.", "The resistivity times λ is 34.4 × 10⁻¹⁶ Ω m² in the ab plane and 18.5 along c, with a harmonic mean of 26.7.", "The remaining notes are on the crystal's structure and ground state.", "The ground state's moments on uranium are the spins alone, without the orbital moments that spin–orbit coupling brings. The real moments on uranium, and their order, may be quite different, and in many such metals they vanish.", "The magnetic order is undecided, since the lowest states are too close to rank with confidence. DFT often gives a metal weak moments that the real one lacks, so this one's may not be real.", "Spin–orbit coupling takes the ground state's density of states at the Fermi level from 0.47 to 0.75 per eV per atom. So large a change may come from a sharp peak, and is then unreliable.", "Spin–orbit coupling takes the ground state's largest spin moment from 0.51 to 0.06 μB."]}, "run_times": {"this_property": ["r²SCAN single point with band energies, 14 runs (20 atoms, 500 k-points, spin-polarised): from 2.5 min (bands at 392 k-points) to 6.7 min (bands at 175 k-points) on 16 vCPUs (AMD EPYC), summing to 52 min.", "BoltzTraP2, band interpolation and Boltzmann transport, 5 runs (20 atoms, 20 bands): from 4 s (175 irreducible k-points) to 39 s (2,751 irreducible k-points) on 4 vCPUs (AMD EPYC), summing to 63 s.", "Together these used 14 vCPU-hours."]}}